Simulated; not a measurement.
{"material": "amorphous SiO₂/largely crystalline HfO₂ with an oxide layer of 50% Al and 50% Ga", "family": "dipole layers between amorphous silica and largely crystalline hafnia", "design": {"dopant": "Ga", "codopant": "Al", "share": 50}, "added_cations_1e14_per_cm2": {"Al": 3.63, "Ga": 3.63}, "method": "Learned potentials made this structure. NEP89 quenched the two films, and PET-MAD relaxed them, and then, with every mass set to 25 u, melted the middle of the stack at 5000 K, held it at 3200 K for 4.5 ps, cooled it to 1400 K in 9 ps and then to 100 K, and relaxed it. r²SCAN at 500 eV (PAW, Γ point, dipole correction) then relaxed it for up to 12 steps, towards 0.12 eV/Å. Atoms tagged 0 stayed where the potentials put them, and those tagged 2 moved as one body. The undoped stacks' and crystalline oxides' values were calculated beforehand in the DFT code, with the same PAW files. A threshold shift is the vacuum step of a blank, which is the same stack with a layer of HfO₂, less this stack's.", "check_against_measurements": "This method missed its check: for six elements, differences between mean shifts were 0.32 V off, where 0.25 was allowed and predicting no change gives 0.44. That supports a large change's direction, and not its size. The other quantities are unchecked. Measured with Al alone, in other stacks: +40 mV for each 10¹⁴/cm² (Suarez-Segovia et al., IEEE Electron Device Letters), and +0.12 V for 0.56 nm of its oxide (Zheng et al., IEEE Transactions on Electron Devices, 2022). No measured shift was compared for Ga.", "limits": "There is no silicon channel, gate metal or fixed charge, and the layer was put at the interface by hand. The potentials have no explicit long-range electrostatics. PET-MAD's energies favour large dipoles more than r²SCAN's do, so it probably exaggerates differences between layers. The slab's free faces can set its gap. The melt's height is fixed by an assumed volume for each oxide, which the added thickness mostly repeats.", "note": "This is one small glass. Its step scatters from glass to glass by 0.6 to 1.2 V, depending on the layer, so only the mean of many is a prediction. A state's shares are as the DFT code divides it among the atoms, and another division would give other shares.", "zero_of_the_shifts": "The blank only adds HfO₂ to HfO₂, which should shift nothing, yet its vacuum step lies 0.26 ± 0.05 V from that of the stack with no layer, for an unknown cause. So the zero of these shifts is unsure by about that much, and those from the blank were mostly more negative than the measured ones.", "threshold_shift_of_all_cells_V": {"mean": 0.173, "standard_error": 0.076, "cells": 128, "mean_from_the_stack_with_no_layer": 0.437}, "r2SCAN": {"vacuum_step_hafnia_less_silica_eV": -1.223, "slab_gap_eV": 4.427, "highest_filled_state_shares": {"Si": 0.0, "O": 0.94, "Hf": 0.05, "Al": 0.01, "Ga": 0.0}, "lowest_empty_state_shares": {"Si": 0.04, "O": 0.55, "Hf": 0.28, "Al": 0.02, "Ga": 0.11}, "threshold_shift_V": -0.285, "largest_force_left_eV_per_angstrom": 0.04, "dopants": {"Al": {"effective_coordination_number": 4.34, "oxygen_bond_angstrom": 1.816, "share_of_its_oxygens_on_Si": 0.17, "share_of_its_oxygens_on_Hf": 0.83}, "Ga": {"effective_coordination_number": 4.08, "oxygen_bond_angstrom": 1.865, "share_of_its_oxygens_on_Si": 0.54, "share_of_its_oxygens_on_Hf": 0.38}}, "Si_O_Si_bridges": 44, "oxygens_on_one_Si": 9, "O_O_bonds": 0}, "structure_from_the_learned_potentials": {"cell_angstrom": [10.5, 10.5, 28.0], "elements": "Si O O O O O O Si O Si O O Si O Si Si O O O O O O O Si O Si Si Si O Si O O Si O Si O O O Si Si O O O O O O Si Si O O O O O O Si Si O O O O O Si Si O O O O Si O Si O Si O Hf Hf O Hf Hf Hf O O Hf Hf O O Hf Hf O Hf O O O O O O O Hf O Hf Hf O O O Hf O O O O O O Hf O O Hf O O O Hf O O O Hf O O O Hf O Hf O O O O O O O Hf Hf O Hf Hf O O O O Al Ga Al O O O Ga O Ga O O O Al Ga O O O O O Al", "tags": "00010101010100010110011010101001110000010110100111100011001011001011111012222121222122121121212221111221221122111111122222211221112121211221211111111111111111111111", "positions_angstrom": [[4.192, 7.309, 6.152], [10.113, 2.678, 6.828], [5.676, 0.878, 5.03], [3.424, 5.903, 14.258], [7.445, 2.252, 6.536], [3.446, 8.364, 12.459], [2.158, 2.069, 6.307], [5.057, 8.43, 11.952], [2.629, 6.923, 5.925], [3.715, 4.561, 13.335], [1.363, 6.406, 8.253], [1.462, 5.459, 10.77], [7.486, 5.762, 8.487], [6.693, 7.176, 8.374], [5.198, 10.013, 5.85], [8.366, 0.331, 9.658], [8.448, 8.192, 6.286], [7.905, 5.462, 10.046], [10.027, 7.024, 10.138], [10.499, 6.681, 5.885], [5.989, 3.708, 5.163], [3.606, 3.296, 10.08], [1.961, 7.996, 10.258], [3.377, 1.341, 7.103], [1.201, 9.826, 12.019], [1.363, 6.176, 6.625], [8.822, 1.848, 13.464], [5.959, 2.256, 5.913], [5.576, 7.263, 13.011], [1.162, 3.162, 6.989], [6.44, 9.789, 6.871], [9.814, 5.2, 12.089], [1.084, 6.685, 9.793], [9.66, 0.132, 10.61], [8.837, 1.728, 7.133], [5.156, 6.067, 5.793], [8.263, 9.516, 8.689], [6.666, 4.734, 7.533], [5.213, 7.354, 8.99], [1.103, 5.467, 12.423], [4.788, 8.552, 5.246], [6.171, 3.39, 10.416], [4.905, 5.745, 9.581], [4.737, 2.256, 7.013], [6.974, 0.728, 10.392], [1.644, 3.34, 8.544], [6.424, 5.077, 5.939], [6.441, 2.011, 11.279], [7.663, 2.141, 12.382], [5.051, 1.761, 12.017], [4.42, 3.53, 14.367], [8.926, 6.031, 7.803], [8.643, 1.626, 8.741], [3.774, 10.405, 6.519], [4.81, 4.334, 10.477], [8.939, 6.248, 11.044], [4.245, 7.67, 7.75], [7.83, 5.786, 5.438], [5.141, 8.264, 10.34], [1.404, 4.589, 6.302], [8.148, 5.96, 14.677], [0.412, 0.666, 11.492], [8.938, 6.659, 6.293], [8.978, 0.225, 6.521], [2.225, 4.271, 12.749], [2.813, 1.052, 8.6], [1.235, 7.149, 12.654], [2.399, 2.338, 9.575], [1.443, 1.67, 10.721], [1.892, 8.384, 11.83], [5.645, 9.759, 12.566], [8.029, 9.513, 7.079], [10.442, 7.091, 16.203], [9.483, 1.625, 22.543], [4.235, 9.458, 21.442], [0.736, 8.02, 22.966], [5.984, 1.623, 22.543], [2.818, 0.745, 18.901], [9.483, 6.874, 22.542], [4.271, 9.59, 19.315], [2.485, 8.342, 21.149], [7.733, 9.461, 21.445], [2.484, 6.871, 22.539], [4.062, 4.755, 19.232], [0.73, 5.579, 22.908], [0.734, 4.208, 21.44], [2.214, 0.522, 15.524], [7.729, 5.581, 22.915], [1.014, 8.403, 17.489], [0.659, 9.893, 19.061], [7.735, 2.774, 22.969], [8.169, 7.265, 12.004], [5.984, 3.094, 21.154], [1.447, 2.111, 18.637], [7.735, 8.023, 22.97], [4.233, 8.02, 22.968], [7.732, 4.211, 21.443], [2.702, 9.943, 17.286], [9.502, 5.751, 18.806], [6.068, 0.478, 18.896], [6.117, 3.969, 17.173], [2.484, 3.091, 21.148], [4.232, 2.77, 22.968], [4.209, 8.429, 17.403], [7.729, 0.332, 22.918], [9.472, 0.372, 20.958], [3.143, 0.351, 13.853], [9.55, 4.244, 17.327], [0.736, 2.77, 22.967], [2.479, 0.367, 20.957], [7.924, 3.001, 17.751], [1.964, 4.86, 16.834], [7.754, 8.345, 15.058], [5.067, 2.559, 15.965], [4.516, 1.718, 18.922], [0.74, 1.898, 15.601], [7.774, 1.707, 19.247], [0.734, 9.458, 21.441], [9.482, 8.346, 21.154], [5.979, 0.371, 20.958], [0.73, 0.329, 22.91], [4.234, 4.209, 21.441], [2.48, 5.617, 20.956], [7.736, 4.443, 19.294], [9.56, 1.728, 17.398], [5.984, 6.872, 22.542], [5.978, 5.62, 20.956], [5.891, 5.352, 18.67], [5.664, 0.991, 14.755], [2.571, 7.275, 18.33], [4.234, 0.329, 22.913], [8.94, 3.168, 14.387], [5.985, 8.345, 21.154], [8.646, 9.992, 16.944], [9.471, 5.621, 20.957], [6.864, 10.082, 15.741], [9.255, 0.202, 18.84], [9.483, 3.096, 21.154], [2.484, 1.622, 22.54], [0.819, 3.235, 17.201], [4.233, 5.578, 22.912], [8.564, 0.69, 14.618], [6.689, 1.512, 16.927], [0.858, 4.725, 19.235], [4.758, 0.617, 13.261], [3.95, 7.643, 14.38], [9.789, 0.595, 15.959], [8.028, 6.496, 17.608], [7.7, 9.616, 19.404], [5.882, 9.651, 17.408], [7.333, 7.28, 13.595], [3.335, 1.886, 16.528], [9.352, 4.83, 13.955], [4.954, 8.742, 15.412], [2.564, 7.745, 15.78], [5.284, 6.859, 17.72], [2.451, 5.6, 19.013], [1.596, 6.128, 15.535], [0.561, 9.859, 15.933], [4.638, 4.82, 12.026], [10.413, 7.434, 18.805], [0.597, 5.333, 14.151], [10.24, 1.463, 12.742], [8.642, 7.076, 16.074]]}, "structure_after_r2SCAN": {"cell_angstrom": [10.5, 10.5, 28.0], "elements": "Si O O O O O O Si O Si O O Si O Si Si O O O O O O O Si O Si Si Si O Si O O Si O Si O O O Si Si O O O O O O Si Si O O O O O O Si Si O O O O O Si Si O O O O Si O Si O Si O Hf Hf O Hf Hf Hf O O Hf Hf O O Hf Hf O Hf O O O O O O O Hf O Hf Hf O O O Hf O O O O O O Hf O O Hf O O O Hf O O O Hf O O O Hf O Hf O O O O O O O Hf Hf O Hf Hf O O O O Al Ga Al O O O Ga O Ga O O O Al Ga O O O O O Al", "tags": "00010101010100010110011010101001110000010110100111100011001011001011111012222121222122121121212221111221221122111111122222211221112121211221211111111111111111111111", "positions_angstrom": [[4.192, 7.309, 6.152], [10.113, 2.678, 6.828], [5.676, 0.878, 5.03], [3.366, 6.067, 14.122], [7.445, 2.252, 6.536], [3.364, 8.518, 12.353], [2.158, 2.069, 6.307], [4.974, 8.598, 11.853], [2.629, 6.923, 5.925], [3.683, 4.675, 13.288], [1.363, 6.406, 8.253], [1.437, 5.526, 10.747], [7.486, 5.762, 8.487], [6.693, 7.176, 8.374], [5.198, 10.013, 5.85], [8.299, 0.341, 9.641], [8.448, 8.192, 6.286], [7.893, 5.452, 10.037], [9.988, 7.072, 10.069], [10.499, 6.681, 5.885], [5.989, 3.708, 5.163], [3.539, 3.324, 10.104], [1.876, 8.081, 10.223], [3.377, 1.341, 7.103], [1.032, 9.854, 12.032], [1.363, 6.176, 6.625], [8.739, 2.061, 13.243], [5.959, 2.256, 5.913], [5.498, 7.419, 12.878], [1.162, 3.162, 6.989], [6.44, 9.789, 6.871], [9.78, 5.299, 12.052], [1.048, 6.741, 9.766], [9.539, 0.154, 10.652], [8.837, 1.728, 7.133], [5.156, 6.067, 5.793], [8.263, 9.516, 8.689], [6.666, 4.734, 7.533], [5.213, 7.354, 8.99], [1.063, 5.519, 12.385], [4.788, 8.552, 5.246], [6.099, 3.468, 10.204], [4.836, 5.798, 9.566], [4.737, 2.256, 7.013], [6.865, 0.761, 10.281], [1.644, 3.34, 8.544], [6.424, 5.077, 5.939], [6.415, 2.126, 11.092], [7.714, 2.368, 12.055], [5.088, 1.958, 11.943], [4.363, 3.711, 14.38], [8.926, 6.031, 7.803], [8.643, 1.626, 8.741], [3.774, 10.405, 6.519], [4.744, 4.38, 10.432], [8.91, 6.307, 10.985], [4.245, 7.67, 7.75], [7.83, 5.786, 5.438], [5.117, 8.361, 10.263], [1.404, 4.589, 6.302], [8.062, 6.153, 14.544], [0.324, 0.718, 11.459], [8.938, 6.659, 6.293], [8.978, 0.225, 6.521], [2.196, 4.336, 12.716], [2.813, 1.052, 8.6], [1.193, 7.205, 12.631], [2.379, 2.333, 9.569], [1.393, 1.639, 10.659], [1.794, 8.461, 11.794], [5.529, 9.942, 12.475], [8.029, 9.513, 7.079], [10.349, 7.306, 15.952], [9.464, 2.027, 22.18], [4.216, 9.86, 21.079], [0.717, 8.421, 22.604], [5.965, 2.025, 22.181], [2.698, 1.08, 18.478], [9.464, 7.276, 22.179], [4.205, 10.021, 18.964], [2.466, 8.743, 20.787], [7.714, 9.863, 21.082], [2.466, 7.273, 22.176], [4.074, 5.091, 18.882], [0.712, 5.98, 22.546], [0.715, 4.609, 21.078], [2.053, 0.812, 15.145], [7.71, 5.983, 22.553], [0.936, 8.704, 17.167], [0.695, 10.252, 18.701], [7.716, 3.175, 22.606], [8.12, 7.374, 11.865], [5.965, 3.495, 20.791], [1.27, 2.43, 18.413], [7.716, 8.424, 22.607], [4.214, 8.421, 22.605], [7.714, 4.613, 21.081], [2.653, 10.271, 16.89], [9.505, 6.052, 18.465], [6.081, 0.788, 18.534], [6.08, 4.229, 16.913], [2.465, 3.493, 20.786], [4.213, 3.172, 22.605], [4.143, 8.745, 17.128], [7.71, 0.734, 22.555], [9.453, 0.774, 20.596], [2.954, 0.652, 13.47], [9.581, 4.537, 16.939], [0.718, 3.171, 22.604], [2.461, 0.769, 20.594], [7.927, 3.319, 17.384], [1.987, 5.18, 16.71], [7.664, 8.565, 14.82], [4.869, 2.736, 16.038], [4.488, 2.022, 18.129], [0.533, 2.125, 15.196], [7.762, 2.051, 18.902], [0.716, 9.859, 21.078], [9.464, 8.748, 20.791], [5.96, 0.772, 20.595], [0.712, 0.73, 22.548], [4.215, 4.61, 21.078], [2.462, 6.019, 20.594], [7.764, 4.757, 18.94], [9.529, 2.004, 17.046], [5.965, 7.273, 22.18], [5.959, 6.022, 20.593], [5.927, 5.725, 18.297], [5.331, 1.163, 14.729], [2.49, 7.626, 18.041], [4.216, 0.73, 22.55], [8.723, 3.342, 14.228], [5.966, 8.746, 20.792], [8.599, 10.249, 16.654], [9.453, 6.023, 20.594], [6.76, 10.311, 15.461], [9.252, 0.547, 18.502], [9.465, 3.497, 20.791], [2.465, 2.024, 22.178], [0.854, 3.43, 16.813], [4.215, 5.979, 22.549], [8.395, 0.862, 14.316], [6.7, 1.763, 16.626], [0.813, 5.1, 18.944], [4.633, 0.828, 13.131], [3.888, 7.802, 14.222], [9.671, 0.826, 15.627], [7.871, 6.76, 17.36], [7.681, 9.98, 19.059], [5.903, 9.842, 17.167], [7.252, 7.426, 13.426], [2.851, 2.325, 16.256], [9.276, 4.989, 13.923], [4.852, 9.011, 15.159], [2.448, 8.009, 15.498], [5.121, 7.094, 17.266], [2.436, 5.879, 18.571], [1.542, 6.366, 15.344], [0.464, 10.104, 15.586], [4.632, 4.869, 11.983], [10.241, 7.834, 18.45], [0.552, 5.356, 14.113], [10.199, 1.657, 12.628], [8.548, 7.348, 15.856]]}, "run_times": ["melt and quench of 2 cells with the learned potential PET-MAD, 64 runs (164 atoms): 2,013 to 5,082 s each on 4 vCPUs (AMD EPYC, Intel Xeon).", "r²SCAN relaxation, 128 runs (164 atoms): 107 to 628 s each on 16 vCPUs (AMD EPYC, Intel Xeon).", "HSE06 single point, 4 runs (164 atoms): 346 to 918 s each on 16 vCPUs (AMD EPYC, Intel Xeon)."]}